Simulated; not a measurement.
{"property": "capture of carriers at a defect's level", "host": "germanium", "formula": "Ge", "space_group": "Fd-3m", "defect": "Al on a site of Ge next to Al on a site of Ge", "symbol": "Al_Ge–Al_Ge", "level": "(0/-1)", "series": ["Capture at the levels of Al_Ge–Al_Ge in germanium", "Capture at the (0/-1) level of Al_Ge in germanium, alone and with a neighbouring defect"], "method": "Every value is calculated by DFT, and not measured, in our plane-wave PAW DFT code. Each is under its method's name: the screened hybrid HSE06; DD-r²SCAN, which is r²SCAN with a share of 1/ε∞ = 0.065 of unscreened exact exchange; the middle-range hybrid HISS; or plain r²SCAN, whose gap is too narrow. The cell has 216 sites, on the measured lattice (at 298 K, doi:10.1107/S0021889875010965), with a shifted 2×2×2 k-mesh and smooth cutoffs centred on 360 eV (HSE06 and HISS) and 390 eV (DD-r²SCAN and r²SCAN). The defect's runs and the band edges take large frozen cores for Ge. Each charge's start came from a search of many sites, shapes and spins in r²SCAN and HSE06, on an earlier build. HSE06 relaxed those starts. To find two states that a downhill path joins, one charge's structure is then given the other charge and relaxed. Each method relaxed both states at those spins, and followed each along the line through the minima, with closed shells kept unpolarised. Lower electronic states were searched for at both minima's structures, and not at the other points. The points take a looser SCF tolerance than the default, which moved a test's energy by under 0.2 meV. Where the carrier leaves its orbital on the defect, the difference of the two curves is extended as a straight line. Levels have Kumagai and Oba's correction (Phys. Rev. B 89, 195205), and count from that method's own band edges. Cross-sections follow Alkauskas, Yan and Van de Walle (Phys. Rev. B 90, 075202), on each method's anharmonic curves. All take HSE06's electron–phonon coupling with the bands within 26 meV of the edge, uncorrected for the cell's charge, and a point charge's Sommerfeld factor at HSE06's harmonic mean mass. That analysis is by our own code. There is no spin–orbit coupling, dispersion term, vibrational entropy or narrowing of the gap by vibrations.", "lab_check": {"result": "This kind missed most of the marks that were set before it was compared with measurements. Only its levels passed. The figures are HSE06's, mostly for Si, Ge and GaN, and no gate oxide or silicon nitride was checked.", "levels": "Passed in HSE06 and DD-r²SCAN, and missed in the other two. 55 of 57 were found, and missed by 0.13 eV on average (10% of the gap), and by up to 0.67. DD-r²SCAN's missed by 0.13, HISS's by 0.18 and r²SCAN's by 0.28. Differences within a host missed by 0.14 eV, which is 90% of their mean size, though those over 0.2 eV had the right sign in 93% of pairs. The only three in oxides (Ga₂O₃ and ZnO) were all about 0.4 eV too shallow (34 to 71% of their depth). HSE06's gaps of GaN and AlN are 8% too narrow, and the other hybrids' 5 to 16% too wide. Oxides' gaps may be further off.", "relaxation_energies": "Missed. 20 were too large by 0.17 eV on average (53% of the measured mean), as an offset and not a factor, and the other hybrids' were larger still. In GaN about 0.07 eV of that comes from how the measured ones are defined. Changes within a host were good to 28%, and those over 0.1 eV had the right sign in 96% of pairs. Ten phonon energies were 37% too low, largely as they leave out the ions beyond the cell.", "light": "Missed. All 16 energies were too low, by 0.45 eV on average (17%; DD-r²SCAN's missed by 12% and HISS's by 11%) and by up to 1.3 in ZnO, though changes over 0.2 eV within a host all had the right sign. Ten widths in GaN were within 11% on average, but their order was unreliable.", "cross_sections": "Missed badly. 30 of 44 got a value. The 16 that release under three times their relaxation energy were off by a median factor of 10, and by up to 10⁵. The other 14 were off by a median factor of about 6,000, and by up to 10¹⁰ or more, nearly all too low, as were all 7 at attractive centres.", "barriers": "Missed. The cross-sections' own had a value for only 11, which missed by 0.02 eV on average, or as much as their size. Of the 16 classical barriers on the curves, 8 were under 0.1 eV, and the rest were 0.12 to 2.3 eV. So a high barrier or a small cross-section here doesn't show that the real capture is slow."}, "known_error": "A random sample, of 69 levels of 25 defects, was repeated in HSE06 in a cell about twice as large, at one k-point. In gaps over 2 eV the levels moved by 0.3% of the gap on average, the relaxation energies by 1.5% of their mean and the barriers by 5% of theirs. In narrower gaps those were 1.3%, 7% and 27%, the last mostly in a few cases. Cross-sections typically moved under twofold, but at worst by over 10⁵ (in Ge). By the later, fuller set of those repeats, about one in nine distances between the minima, and one in seven Huang–Rhys factors, moved by 10% or more. Searching 26 crossings in all coordinates changed their barriers by about 20% of their mean, and lowered 5 by over 0.1 eV. In a small cell, VASP's HSE06 repeated 172 sums of the two relaxation energies to 0.3% of their mean in the wider gaps, and to 0.5% in the narrower. In one more it ended in another electronic state, and was 55% higher. A barrier that rests on an extended curve is rough. Searching 61 defects again, with three times the random moves, found a lower state at 7 of their 183 stable charges (4%).", "definitions": "Q is the mass-weighted distance along the straight line from the higher charge's minimum (x = 0) to the lower's (x = 1). A charge's relaxation energy is its energy at the other's structure above its own minimum. Its phonon energy is from the cell's curvature along Q about that minimum, and its Huang–Rhys factor counts the phonons in its relaxation. A barrier on the curves is the least classical energy at which the two states meet, with the carrier at its band's edge. Tunnelling or a crossing off the line can make a real activation energy far lower, and a repulsive centre's field adds to it. Marcus's is (released − λ)²/4λ, for the mean relaxation energy λ, where the two are within twofold. A capture is inverted if it releases more than the final charge's relaxation energy. Light's energies are vertical ones, between the level and that band's edge. They're given where they lie in the gap and both charges keep the carrier on the defect, and don't show that it glows. A width is at half height, for a Gaussian. It takes one vibration along the line for all those in the cell, and so is narrower than they would give wherever soft and stiff ones both take part. A cross-section is for direct capture by many phonons alone, into one final structure, and is the coefficient over √(3kT/m), with the density-of-states mass. It leaves out capture through excited or hydrogen-like states, other vibrations, Auger capture and light, so a real one can be far larger. The carrier is taken to be in its band, though many oxides trap holes by themselves. A host's atom between the sites, with an empty site beside it, has sometimes just swung aside by about 1 Å, with its bonds whole. A small v is a vacancy.", "notes_with_values_in_HSE06_unless_they_name_another_method": ["Some of these results are doubtful; see the notes after them."], "band_gap_eV": {"HSE06": 0.79, "DD-r²SCAN": 0.7, "HISS": 1.06, "r²SCAN": 0.45}, "level_above_valence_band_eV": {"HSE06": -0.01, "HISS": 0.05}, "distance_between_the_minima_u½Å": {"HSE06": 1.33, "HISS": 1.82}, "longest_move_of_an_atom_Å": {"HSE06": 0.08, "HISS": 0.17}, "states": [{"charge": 0, "net_spin_μB": 0, "structure_in_HSE06": "One Al lies on a 4-fold site of Ge, with 3 Ge at 2.43 Å and 1 Al at 2.79 Å. One Al lies on a 4-fold site of Ge, with 3 Ge at 2.43 Å and 1 Al at 2.79 Å. Those two atoms are 2.79 Å apart.", "relaxation_energy_eV": {"HSE06": 0.0, "HISS": 0.12}, "phonon_energy_meV": {"HSE06": 15, "HISS": 17}, "Huang_Rhys_factor": {"HSE06": 0.22, "HISS": 6.8}}, {"charge": -1, "net_spin_μB": 1, "structure_in_HSE06": "One Al lies on a 4-fold site of Ge, with 3 Ge at 2.44 Å and 1 Al at 2.62 Å. One Al lies on a 4-fold site of Ge, with 3 Ge at 2.44 Å and 1 Al at 2.62 Å. Those two atoms are 2.62 Å apart.", "relaxation_energy_eV": {"HSE06": 0.1, "HISS": 0.28}, "phonon_energy_meV": {"HSE06": 23, "HISS": 29}, "Huang_Rhys_factor": {"HSE06": 4.4, "HISS": 9.4}}], "electron_capture": {"reaction": "Al_Ge–Al_Ge(0) + e⁻ → Al_Ge–Al_Ge(-1)", "centre": "neutral", "energy_released_eV": {"HSE06": 0.8, "HISS": 1.01}, "barrier_rests_on_an_extended_curve_in": "HSE06 and HISS", "barrier_on_the_curves_eV": {"HSE06": "0.5 to 0.7, by where the extension begins", "HISS": 0.29}, "emitted_light_eV": {"HSE06": 0.7, "HISS": 0.74}, "its_width_at_0_K_eV": {"HSE06": 0.13, "HISS": 0.22}, "direct_multiphonon_cross_section_at_300_K_cm²": {"HISS": 5.7e-20}, "in_HSE06": {"coupling_eV_per_u½Å": 0.0061, "coupling_taken_at": "Al_Ge–Al_Ge(0)", "Sommerfeld_factor_at_300_K": 1.0}}, "hole_capture": {"reaction": "Al_Ge–Al_Ge(-1) + h⁺ → Al_Ge–Al_Ge(0)", "centre": "attractive", "energy_released_eV": {"HSE06": -0.01, "HISS": 0.05}, "barrier_on_the_curves_eV": {"HSE06": 0.02, "HISS": 0.02}, "absorbed_light_that_frees_the_carrier_eV": {"HSE06": 0.09, "HISS": 0.33}, "no_cross_section": "No usable electron–phonon coupling was obtained."}, "agreement_between_methods": {"the_level_lies": {"outside the gap": "HSE06", "in the gap's lower half": "HISS"}, "the_electron's_capture_is": {"inverted": "HSE06 and HISS"}, "the_hole's_capture_is": {"not inverted": "HSE06 and HISS"}, "range_of_λ_among_the_hybrids_as_percent_of_its_mean": 117}, "atoms_in_HSE06": {"orbital_that_takes_the_carrier": "By Löwdin's projections at x = 0.5 and one k-point, which can make like atoms differ, it has 15% on Al1 (mostly p) and 15% on Al2 (mostly p), and 20% on the half of the atoms that is furthest from the defect.", "bonds_and_near_distances_that_change_most_Å_from_0_to_-1": ["Al1–Al2 2.788 → 2.622", "Ge6–Ge8 2.479 → 2.455", "Ge5–Ge9 2.479 → 2.455", "Ge4–Ge10 2.479 → 2.455", "Ge3–Ge7 2.479 → 2.455", "Ge1–Ge11 2.479 → 2.455"], "columns": "atom | place at x = 0, in Å from the defect's middle | move to x = 1, in Å | moments at x = 0 and 1, in μB", "nearest_atoms": ["Al1 | -0.81 -0.81 -0.81 | 0.05 0.05 0.05 | 0.00 0.20", "Al2 | 0.81 0.81 0.81 | -0.05 -0.05 -0.05 | 0.00 0.20", "Ge1 | -0.78 2.11 2.11 | 0.04 0.01 0.01 | 0.00 0.03", "Ge2 | 0.78 -2.11 -2.11 | -0.04 -0.01 -0.01 | 0.00 0.03", "Ge3 | -2.11 -2.11 0.78 | -0.01 -0.01 -0.04 | 0.00 0.03", "Ge4 | 2.11 2.11 -0.78 | 0.01 0.01 0.04 | 0.00 0.03", "Ge5 | -2.11 0.78 -2.11 | -0.01 -0.04 -0.01 | 0.00 0.03", "Ge6 | 2.11 -0.78 2.11 | 0.01 0.04 0.01 | 0.00 0.03", "Ge7 | -3.52 -3.52 -0.68 | -0.01 -0.01 0.00 | 0.00 0.03", "Ge8 | 3.52 0.68 3.52 | 0.01 0.00 0.01 | 0.00 0.03", "Ge9 | -3.52 -0.68 -3.52 | -0.01 0.00 -0.01 | 0.00 0.03", "Ge10 | 3.52 3.52 0.68 | 0.01 0.01 0.00 | 0.00 0.03", "Ge11 | 0.68 3.52 3.52 | 0.00 0.01 0.01 | 0.00 0.03"]}, "curves_in_HSE06": {"columns": "x | Q in u½Å | the cell's energy in eV above its own minimum, of Al_Ge–Al_Ge(0) | of Al_Ge–Al_Ge(-1). Brackets mark a point that the curve leaves out, as one charge's electrons are changing their state there or before it, and a dash one that wasn't obtained.", "points": ["-6.79 | -9.05 | 2.605 | –", "-5.06 | -6.76 | 1.412 | (2.338)", "-3.38 | -4.51 | 0.611 | (1.491)", "-1.66 | -2.22 | 0.144 | 0.623", "0.00 | 0.00 | 0.000 | 0.099", "0.25 | 0.33 | 0.003 | 0.057", "0.50 | 0.67 | 0.008 | 0.026", "0.75 | 1.00 | 0.005 | 0.007", "1.00 | 1.33 | 0.003 | 0.000", "2.16 | 2.89 | (0.135) | 0.130", "3.62 | 4.83 | (0.779) | 0.769", "4.32 | 5.77 | – | 1.480", "5.04 | 6.73 | – | 2.648"]}, "host_crystal": {"primitive_cell_Å": ["0.0000 2.8289 -2.8289", "-2.8285 -2.8288 0.0000", "0.0000 2.8289 2.8289"], "supercell_matrix": [[3, 6, 3], [3, 0, 3], [3, 0, -3]], "nearest_image_Å": 17, "means_over_directions_in_HSE06": {"optical_permittivity": 15.36, "static_permittivity": 15.4}, "masses_of_one_band_and_valley_in_HSE06": {"electron": {"density_of_states": 0.21, "harmonic_mean": 0.12}, "hole": {"density_of_states": 0.39, "harmonic_mean": 0.077}}}, "notes_on_the_results": {"notes_with_values_in_HSE06_unless_they_name_another_method": ["At the other charge's structure Al_Ge–Al_Ge(0) has a lower electronic state than the one whose values are given: by 0.06 eV in HISS (net spin 0.5 μB).", "In the search for starts this pair at 0 and -1 lay above its separated parts at every Fermi level, so there it isn't bound, and would last only while they can't move.", "When the lowest Al_Ge–Al_Ge(-1) was given a hole, a carrier stayed spread over the cell as it relaxed.", "In HSE06 the level lies outside the gap, so one of the two charges would give up its carrier to a band.", "In DD-r²SCAN and r²SCAN a carrier spread over the cell on relaxing, so there are no values.", "In HISS the curves leave out one or more points at or between the minima, from where the energy or slope breaks from their trend, so barriers beyond that are less sure."]}, "run_times": ["HSE06 relaxation and search for lower electronic states in our DFT code, 4 runs (216 atoms): 36 to 47 s each on one H100.", "HSE06 in our DFT code: both charges' relaxations, the points of both curves, and the searches for lower electronic states (216 atoms): 349 s on one H100.", "HSE06 relaxation of the perfect supercell, and band edges in the primitive cell, in our DFT code (216 atoms): 15 s on one H100.", "HSE06 electron–phonon couplings with the band edges in our DFT code (216 atoms): 269 s on one H100.", "DD-r²SCAN in our DFT code: both charges' relaxations, the points of both curves, and the searches for lower electronic states (216 atoms): 520 s on one H100.", "DD-r²SCAN relaxation of the perfect supercell, and band edges in the primitive cell, in our DFT code (216 atoms): 21 s on one H200.", "HISS in our DFT code: both charges' relaxations, the points of both curves, and the searches for lower electronic states (216 atoms): 388 s on one H100.", "HISS relaxation of the perfect supercell, and band edges in the primitive cell, in our DFT code (216 atoms): 36 s on one H200.", "r²SCAN in our DFT code: both charges' relaxations, the points of both curves, and the searches for lower electronic states (216 atoms): 4,165 s on 32 vCPUs (Intel Xeon Platinum 8488C).", "r²SCAN relaxation of the perfect supercell, and band edges in the primitive cell, in our DFT code (216 atoms): 46 s on 32 vCPUs (AMD EPYC)."]}